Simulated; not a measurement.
{"formula": "Fe2Rh5Zn", "space_group": "I4/mmm", "property": "magnetic moments under pressure", "method": {"name": "r²SCAN, from cells of slightly less and more volume with the shape and atoms relaxed, at 0 K", "program": "dft", "known_error": "In our tests of r²SCAN on three strongly magnetic metals, the net moment's fall with pressure was within 12% of the measured one in two of them, but three times too small in YFe₂, and in 29 crystals whose d ln m/d ln V was 1 or more, another meta-GGA found no magnetic order in half, and typically differed by a factor of two in the rest."}, "notes": ["The remaining notes are on the crystal's structure and ground state.", "r²SCAN puts the magnetic metals Cr, Fe and Co too low in energy beside many of their compounds, so one that has been made can seem unstable, most of all where that element is among its competing phases.", "r²SCAN can give a metal moments that are too large, or that the real one lacks, and can choose the wrong order."], "caution": "The crystal's structure or ground state is in some doubt; see the notes after the results.", "values": {"log_moment_slope_with_log_volume": 0.75, "hydrostatic_bulk_modulus_GPa": 216}, "structure": {"cell": {"a": 3.868, "c": 14.366}, "sites": [["Fe", "4e", 0, 0, 0.2515], ["Rh", "2a", 0, 0, 0], ["Rh", "8g", 0, 0.5, 0.1315], ["Zn", "2b", 0, 0, 0.5]], "relaxed_in": "r²SCAN", "starting_structure": "a calculated one from the Alexandria database"}, "ground_state": {"method": "r²SCAN", "program": "dft", "energy_above_hull_meV_per_atom": 124, "magnetic_order": "antiferromagnetic"}, "notes_on_the_results": {"notes": ["With 2% less and more volume (steps of 0.02 in ln V), and the shape and atoms relaxed, in the same magnetic order, the pressure changes by +4.54 and −4.11 GPa, which is a bulk modulus of 216 GPa. Each 1% of volume changes a by 0.37% and c by 0.26%.", "The integral of the spin density's size, which is 1.01 μB per atom, changes by −1.50% when squeezed and by +1.49% when stretched, so d ln m/d ln V is 0.75.", "The remaining notes are on the crystal's structure and ground state.", "In its magnetic order, a distortion strains the crystal by up to 0.3% and shifts atoms by up to 0.02 Å, which is averaged out in the structure that is given."]}, "run_times": {"this_property": ["r²SCAN relaxation in a fixed cell, 7 runs (16 atoms, 480 k-points, spin-polarised): from 32 s (4 steps) to 77 s (3 steps) on 16 vCPUs, summing to 5.4 min."]}}